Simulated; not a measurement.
{"formula": "Y5Zn4Ga", "space_group": "P4/mmm", "property": "Bader charges", "method": {"name": "r²SCAN, with Bader's analysis of the density", "program": "our DFT code", "known_error": "In our tests on over 100 crystals, our DFT code's and VASP's mean charges of an element differed by 0.01 e in the median, and by about 0.3 e at most, in perchlorates, where our DFT code's match a calculation with all the electrons."}, "notes": ["Sites are numbered by element in the order of the structure's list, and are given only where an element's atoms differ by 0.05 e or more.", "A Bader charge is not an oxidation state: in a salt it's usually smaller, and in an alloy it also counts how the atoms share the space.", "Our own script averages the atoms' charges, and gives any maximum of the density on a bond between two like atoms of a non-metal or metalloid to those atoms.", "Electrons between the atoms, as in an electride, count as an atom's unless the density has a maximum there."], "values": {"mean_charges_e": {"Y": 1.48, "Zn": -1.46, "Ga": -1.57}, "charges_of_unlike_sites_e": {"Zn1": -1.49, "Zn2": -1.43}, "mean_basin_volumes_Å3": {"Y": 17.5, "Zn": 27.5, "Ga": 29.3}}, "structure": {"cell": {"a": 3.564, "c": 17.866}, "sites": [["Y", "1a", 0, 0, 0], ["Y", "2g", 0, 0, 0.1997], ["Y", "2g", 0, 0, 0.3991], ["Zn", "2h", 0.5, 0.5, 0.1004], ["Zn", "2h", 0.5, 0.5, 0.2982], ["Ga", "1d", 0.5, 0.5, 0.5]], "relaxed_in": "r²SCAN", "starting_structure": "a calculated one from the Alexandria database"}, "ground_state": {"method": "r²SCAN", "program": "our DFT code", "energy_above_hull_meV_per_atom": 17, "magnetic_order": "none"}, "run_times": {"this_property": ["Our DFT code, r²SCAN single point with Bader charges (10 atoms, 392 k-points): 31 s on 4 vCPUs (AMD EPYC)."]}}